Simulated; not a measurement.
{"formula": "Rb2CeNpS6", "space_group": "Fm-3m", "property": "a calculation that gave no result", "of": {"calculation": "a fit to the energies of spin orders", "settings": {"transition": "Néel"}}, "method": {"name": "a fit to the energies of spin orders, for the crystal as relaxed in r²SCAN+rVV10", "program": "The DFT code for the ground state"}, "notes": ["The remaining notes are on the crystal's structure and ground state.", "r²SCAN leaves the 4f electron of trivalent Ce at the Fermi level, which can make an insulator a metal. A partly filled 4f shell has several states in r²SCAN, and a calculation can end in one that is up to 0.1 eV per atom above the lowest.", "A partly filled 5f shell has several states in r²SCAN, and a calculation can end in one that is up to 0.1 eV per atom above the lowest, with another gap and another ranking of the magnetic orders.", "The ground state's moments on neptunium are the spins alone, without the orbital moments that spin–orbit coupling brings. The real moments on neptunium, and their order, may be quite different, or they may vanish.", "r²SCAN puts the filled 5f levels of neptunium too high and the empty ones too low, so the real gap may be much wider than r²SCAN's.", "With spin–orbit coupling a gap in r²SCAN+rVV10 is usually too narrow, so it needn't be nearer the real one than the gap without.", "r²SCAN+rVV10 can choose the wrong magnetic order, or give one to a crystal that really has none."], "caution": "The crystal's structure or ground state is in some doubt; see the notes after the results.", "structure": {"cell": {"a": 10.404}, "sites": [["Rb", "8c", 0.25, 0.25, 0.25], ["Ce", "4a", 0, 0, 0], ["Np", "4b", 0.5, 0.5, 0.5], ["S", "24e", 0.2577, 0, 0]], "relaxed_in": "r²SCAN+rVV10", "starting_structure": "a calculated one from the Alexandria database"}, "ground_state": {"method": "r²SCAN+rVV10", "program": "dft", "energy_above_hull_meV_per_atom": 146, "magnetic_order": "antiferromagnetic"}, "notes_on_the_results": {"notes": ["The script that sets up and analyses its runs stopped with an error, which tells nothing about the crystal or the program.", "The remaining notes are on the crystal's structure and ground state.", "Its Ce comes out tetravalent, with no moment, which is doubtful in a compound without N, O, F or Cl: in our tests Ce was trivalent in all 30 such compounds that had a gap and a measured structure, though most of their formulas ask for that. So the real crystal, if it exists, may have moments on Ce, and then a narrower gap or none, whatever the method's usual error."]}, "run_times": {"this_calculation": ["r²SCAN+rVV10 single point, 8 runs (spin-polarised): from 47 s (20 atoms, 36 k-points) to 3.3 min (40 atoms, 16 k-points) on 16 vCPUs, summing to 14 min.", "UppASD, classical Heisenberg Monte Carlo temperature scan with the model's ground state, unfinished (2 spins and 12 couplings per cell, supercells of some thousands of spins): 53 s on 16 vCPUs (AMD EPYC).", "Together these used 3.8 vCPU-hours."]}}